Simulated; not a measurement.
{"formula": "C2H6N8O3", "space_group": "P-1", "property": "spin–orbit splittings at the band edges", "method": {"name": "r²SCAN with spin–orbit coupling", "program": "dft", "known_error": "In our tests on 11 semiconductors with no atom heavier than tellurium, r²SCAN's split-off energies were typically 5% under the measured ones (in Carrier and Wei, arXiv:cond-mat/0403409), while its gaps are usually too narrow, and its spin splittings have had only one test against measurement (Sakano et al., arXiv:1205.3005)."}, "notes": ["The bands, and so the gap, were made self-consistent with spin–orbit coupling, with no atom moved.", "The crystal has an inversion, which with time reversal keeps every level twofold, so no band's spins are split.", "Coordinates of k are in the reciprocal axes of the conventional cell.", "The remaining notes are on the crystal's structure and ground state.", "In a crystal of molecules, the gap in r²SCAN+rVV10 was typically 35 to 45% narrower than by G₀W₀ in our tests."], "values": {"r²SCAN_gap_without_the_coupling_eV": 2.04, "r²SCAN_gap_with_the_coupling_eV": 2.04, "valence_top_at": "Γ", "conduction_bottom_at": "zone-boundary point k = (0, 0, 0.5)", "valence_spin_splitting_meV": 0, "valence_spin_splitting_coefficient_α_eV_Å": 0, "conduction_spin_splitting_meV": 0, "conduction_spin_splitting_coefficient_α_eV_Å": 0}, "structure": {"cell": {"a": 5.876, "b": 7.514, "c": 8.205, "alpha": 79.47, "beta": 89.37, "gamma": 82.94}, "sites": [["C", "2i", 0.244, 0.0259, 0.3303], ["C", "2i", 0.2581, 0.5369, 0.8147], ["H", "2i", 0.2188, 0.2692, 0.8464], ["H", "2i", 0.2286, 0.3531, 0.0283], ["H", "2i", 0.2561, 0.4524, 0.5917], ["H", "2i", 0.2469, 0.6678, 0.012], ["H", "2i", 0.2891, 0.804, 0.8249], ["H", "2i", 0.2884, 0.6805, 0.5829], ["O", "2i", 0.2443, 1.0009, 0.0585], ["O", "2i", 0.2498, 0.0779, 0.7178], ["O", "2i", 0.2642, 0.7535, 0.246], ["N", "2i", 0.2103, 0.3789, 0.9033], ["N", "2i", 0.2278, 0.2492, 0.4537], ["N", "2i", 0.2284, 0.2064, 0.3041], ["N", "2i", 0.2438, 0.0901, 0.5624], ["N", "2i", 0.2511, 0.9203, 0.2022], ["N", "2i", 0.2546, 0.9461, 0.4895], ["N", "2i", 0.2826, 0.5546, 0.6517], ["N", "2i", 0.2832, 0.6762, 0.8903]], "relaxed_in": "r²SCAN+rVV10", "starting_structure": "a measured one from the Crystallography Open Database"}, "ground_state": {"method": "r²SCAN+rVV10", "program": "dft", "energy_above_hull_meV_per_atom": 398, "magnetic_order": "none"}, "notes_on_the_results": {"notes": ["Without the coupling, neither edge is a threefold level that lies clear of the other bands, so no split-off energy is given."]}, "run_times": {"this_property": ["r²SCAN single point, 2 runs (38 atoms): 8 s (30 k-points) and 14 s (120 k-points) on 16 vCPUs (AMD EPYC).", "r²SCAN single point with band energies, 3 runs (38 atoms, 30 k-points): from 9 s (bands at 15 k-points) to 19 s (bands at 125 k-points) on 16 vCPUs (AMD EPYC), summing to 39 s.", "r²SCAN+SOC single point with band energies (38 atoms, 30 k-points, with a search for the band edges over many further k-points): 23 s on 16 vCPUs (AMD EPYC).", "Together these used 22 vCPU-minutes."]}}